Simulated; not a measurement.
{"formula": "Hf2ZrIr", "space_group": "P4/mmm", "property": "Bader charges", "method": {"name": "r²SCAN, with Bader's analysis of an all-electron density by linearised augmented plane waves (LAPW), on the structure that was relaxed by PAW", "program": "The DFT code, after a first analysis in the DFT code", "known_error": "LAPW is used since a first analysis by PAW showed a very flat density between the atoms. There a small change of the density can create, remove or multiply the electrons outside the atoms, and the DFT code warns that even a small error or strain can change an atom's charge by over 1 e. We give no figure for LAPW's own error, and these values are for one functional, one volume and one k-mesh, and for its default basis. A larger basis can still change or remove a faint maximum."}, "notes": ["A Bader charge is not an oxidation state: in a salt it's usually smaller, and in an alloy it also counts how the atoms share the space.", "Our own script averages the atoms' charges, and gives any maximum of the density on a bond between two like atoms of a non-metal or metalloid to those atoms.", "Electrons between the atoms, as in an electride, count as an atom's unless the density has a maximum there.", "The values leave out spin–orbit coupling."], "structure": {"cell": {"a": 3.291, "c": 7.331}, "sites": [["Hf", "2g", 0, 0, 0.2825], ["Zr", "1c", 0.5, 0.5, 0], ["Ir", "1d", 0.5, 0.5, 0.5]], "relaxed_in": "r²SCAN", "starting_structure": "a calculated one from the Alexandria database"}, "values": {"mean_charges_e": {"Hf": 0.84, "Zr": 0.35, "Ir": -2.03}, "mean_basin_volumes_Å3": {"Hf": 17.6, "Zr": 20.0, "Ir": 24.3}}, "ground_state": {"method": "r²SCAN", "program": "dft", "energy_above_hull_meV_per_atom": 105, "magnetic_order": "none"}, "notes_on_the_results": {"notes": ["LAPW finds no maxima of the density that belong to no atom, but a small change of the density could create some.", "A run by PAW on the same build, with a cutoff of 700 eV, has no electrons outside the atoms, and the same charges within 0.01 e."]}, "run_times": {"this_property": ["r²SCAN single point with Bader charges (4 atoms, 2,700 k-points): 22 s on 4 vCPUs (AMD EPYC).", "r²SCAN all-electron LAPW single point with Bader charges (4 atoms, 2,700 k-points): 2.3 min on 4 vCPUs (Intel Xeon).", "r²SCAN single point with Bader charges (4 atoms, 2,700 k-points, 700 eV cutoff): 22 s on 4 vCPUs (Intel Xeon).", "Together these used 12 vCPU-minutes."]}}